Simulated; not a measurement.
{"material": "amorphous LaTaO₄ on GaSb", "family": "amorphous insulators on silicon, germanium and other cubic channels", "design": {"channel": "GaSb", "host": "La", "guest": "Ta", "share": 0.5, "nitrogen": 0}, "what": "one cell of amorphous LaTaO₄", "formula": "La16Ta16O64", "method": "Quenched from the melt with the learned potential PET-MAD, which also gave the vibrations, and relaxed with its cell in r²SCAN (our DFT code). The gap with vibrations is from one snapshot, so its difference from the gap at rest is noisy. A gap is at Γ. It passes over one filled level for every 20 anions, and up to as many empty ones that are spread over fewer than ten atoms. The optical permittivity is from r²SCAN in VASP.", "check_against_measurements": {"summary": "This method failed its check, against internal photoemission from one group on 12 channels and photoemission from seven groups on silicon. Between channels, a change in the insulator's conduction edge over the channel's valence edge was 0.68 eV off (root mean square), where 0.5 was allowed and predicting no change gives 0.70. A change of insulator was 0.69 eV off for electrons, against 0.64, and 0.87 for holes, against 0.92. Without silica, both were about twice as far off as predicting no change. Against internal photoemission, the conduction edges of insulators other than silica lay 0.5 eV too low on silicon, on average, and 0.5 eV too high on germanium. Barriers for holes were 0.7 eV too high on average, and Al₂O₃'s and HfO₂'s on silicon 0.9 to 2.3 eV too high. Nine of the alloy channels weren't compared, SiGe among them. The channel's gap, which the barrier for electrons subtracts, is unchecked, as are the density, the permittivity and the bonds.", "properties": {}}, "caveats": ["By our own rule, a cell is partly crystallised if its cations' strongest Bragg peak is over half a perfect crystal's. Glassy ones have 0.15 to 0.4 of it, and some lie between.", "The hybrid's gaps of these glasses can miss those of real films by about 2 eV either way. Silica's is 9.9 eV against a measured 8.9 (Afanas'ev and Stesmans, 2000)."], "quench_ps": 14.1, "partly_crystallised": false, "density_g_cm3": 6.99, "optical_permittivity_zz": 3.919, "gap_ev": {"r2scan": 4.052, "hse06": 5.102, "dielectric_dependent_pbe0": 5.915, "dielectric_dependent_pbe0_with_vibrations": 5.883}, "cations": {"La": {"anions_around": 7.312, "median_bond_angstrom": 2.524}, "Ta": {"anions_around": 5.688, "median_bond_angstrom": 1.961}}, "largest_force_left_ev_angstrom": 0.024, "structure_from_learned_potential": {"lattice_angstrom": [[11.316, 0.0, 0.0], [0.0, 11.316, 0.0], [0.0, 0.0, 11.316]], "sites_fractional": [["O", 0.1306, 0.3026, 0.1723], ["O", 0.904, 0.8397, 0.144], ["La", 0.486, 0.7896, 0.3015], ["La", 0.062, 0.7028, 0.0865], ["O", 0.567, 0.495, 0.3338], ["O", 0.1287, 0.9125, 0.0427], ["O", 0.7449, 0.9149, 0.9886], ["O", 0.0062, 0.633, 0.2676], ["Ta", 0.3391, 0.1219, 0.9225], ["La", 0.4543, 0.66, 0.6287], ["O", 0.786, 0.7897, 0.5635], ["Ta", 0.2063, 0.9526, 0.4651], ["O", 0.3435, 0.0866, 0.48], ["La", 0.2244, 0.8594, 0.8268], ["O", 0.1741, 0.3475, 0.9123], ["O", 0.6762, 0.272, 0.3437], ["La", 0.5032, 0.14, 0.2282], ["O", 0.0967, 0.4297, 0.4155], ["O", 0.9283, 0.2598, 0.386], ["O", 0.1729, 0.6961, 0.641], ["Ta", 0.8659, 0.8978, 0.7055], ["O", 0.7263, 0.3428, 0.574], ["O", 0.3631, 0.3546, 0.0734], ["Ta", 0.4039, 0.49, 0.2821], ["Ta", 0.476, 0.9993, 0.5336], ["O", 0.1107, 0.0953, 0.4779], ["La", 0.5759, 0.8755, 0.845], ["O", 0.6603, 0.6874, 0.7493], ["O", 0.4469, 0.6104, 0.1612], ["O", 0.7292, 0.9799, 0.7449], ["O", 0.692, 0.7932, 0.2493], ["O", 0.9346, 0.9725, 0.5824], ["La", 0.8808, 0.876, 0.3756], ["Ta", 0.7764, 0.6383, 0.6343], ["Ta", 0.4084, 0.6586, 0.9935], ["O", 0.6466, 0.3259, 0.8797], ["O", 0.1993, 0.2845, 0.6352], ["La", 0.9606, 0.37, 0.8847], ["O", 0.3473, 0.4917, 0.695], ["O", 0.8398, 0.5129, 0.7523], ["Ta", 0.7437, 0.2576, 0.0529], ["Ta", 0.0471, 0.6363, 0.7199], ["La", 0.9384, 0.0167, 0.0398], ["Ta", 0.2506, 0.3786, 0.7544], ["O", 0.8795, 0.2491, 0.1521], ["O", 0.2056, 0.9438, 0.6354], ["O", 0.9, 0.735, 0.7495], ["O", 0.5018, 0.1647, 0.9905], ["O", 0.2173, 0.0161, 0.289], ["O", 0.2394, 0.5064, 0.2219], ["O", 0.8214, 0.4814, 0.3922], ["O", 0.3777, 0.2799, 0.8365], ["O", 0.412, 0.7174, 0.8259], ["O", 0.0931, 0.4725, 0.737], ["Ta", 0.2604, 0.9249, 0.1557], ["La", 0.7135, 0.1961, 0.7189], ["O", 0.2937, 0.0923, 0.0759], ["O", 0.8224, 0.1781, 0.9295], ["Ta", 0.681, 0.415, 0.4298], ["O", 0.9293, 0.0413, 0.2482], ["O", 0.4985, 0.8645, 0.6388], ["O", 0.829, 0.6533, 0.0343], ["O", 0.649, 0.567, 0.5485], ["O", 0.2312, 0.7793, 0.2289], ["O", 0.5528, 0.1137, 0.6204], ["O", 0.0921, 0.6993, 0.8671], ["O", 0.0487, 0.4911, 0.0499], ["O", 0.3497, 0.8517, 0.4549], ["O", 0.8132, 0.4118, 0.0245], ["O", 0.5951, 0.3401, 0.1068], ["O", 0.3378, 0.8065, 0.021], ["O", 0.2695, 0.5707, 0.9955], ["O", 0.192, 0.0947, 0.8519], ["O", 0.3995, 0.9855, 0.8577], ["O", 0.7772, 0.0486, 0.4212], ["La", 0.074, 0.1062, 0.6788], ["Ta", 0.7486, 0.7856, 0.0926], ["O", 0.5944, 0.726, 0.0068], ["O", 0.6992, 0.1267, 0.1636], ["O", 0.9754, 0.9572, 0.8168], ["La", 0.7002, 0.5503, 0.9115], ["O", 0.3691, 0.5904, 0.4091], ["La", 0.1527, 0.6406, 0.4023], ["La", 0.194, 0.2436, 0.371], ["Ta", 0.4976, 0.3396, 0.9678], ["La", 0.9561, 0.4338, 0.2368], ["O", 0.926, 0.254, 0.7144], ["O", 0.4935, 0.5066, 0.9294], ["O", 0.948, 0.605, 0.5717], ["O", 0.4312, 0.9417, 0.1857], ["La", 0.9517, 0.3883, 0.5551], ["O", 0.5507, 0.9814, 0.3898], ["O", 0.3889, 0.3256, 0.3166], ["Ta", 0.8228, 0.1555, 0.3101], ["Ta", 0.2014, 0.4163, 0.0759], ["O", 0.0869, 0.8425, 0.4269]]}, "structure_after_r2scan": {"lattice_angstrom": [[11.461, -0.046, -0.272], [-0.046, 11.471, -0.056], [-0.272, -0.056, 11.105]], "sites_fractional": [["O", 0.138, 0.311, 0.1743], ["O", 0.9033, 0.841, 0.1452], ["La", 0.491, 0.7906, 0.3066], ["La", 0.0546, 0.7081, 0.0867], ["O", 0.5704, 0.4935, 0.3234], ["O", 0.1259, 0.9155, 0.0399], ["O", 0.7441, 0.9121, 0.9847], ["O", 0.0108, 0.6277, 0.2668], ["Ta", 0.3462, 0.1198, 0.923], ["La", 0.4614, 0.6438, 0.6339], ["O", 0.7855, 0.7831, 0.5642], ["Ta", 0.2016, 0.9561, 0.4575], ["O", 0.3425, 0.0921, 0.4794], ["La", 0.2274, 0.8607, 0.8249], ["O", 0.1723, 0.3436, 0.9146], ["O", 0.6734, 0.2674, 0.3406], ["La", 0.5015, 0.1367, 0.2303], ["O", 0.1006, 0.4331, 0.4185], ["O", 0.9299, 0.2594, 0.3864], ["O", 0.165, 0.6994, 0.6387], ["Ta", 0.8685, 0.8921, 0.7034], ["O", 0.7257, 0.3396, 0.5727], ["O", 0.3736, 0.3756, 0.088], ["Ta", 0.4062, 0.4919, 0.2813], ["Ta", 0.4658, 0.9938, 0.536], ["O", 0.1087, 0.0951, 0.4724], ["La", 0.578, 0.8761, 0.8324], ["O", 0.6609, 0.6817, 0.751], ["O", 0.4465, 0.6202, 0.1628], ["O", 0.7369, 0.9756, 0.7382], ["O", 0.693, 0.8028, 0.2519], ["O", 0.9401, 0.9609, 0.5796], ["La", 0.8792, 0.8811, 0.3769], ["Ta", 0.7767, 0.6337, 0.6385], ["Ta", 0.4078, 0.6605, 0.9911], ["O", 0.6374, 0.3233, 0.8782], ["O", 0.1871, 0.285, 0.6333], ["La", 0.9588, 0.368, 0.8824], ["O", 0.3386, 0.4872, 0.6921], ["O", 0.8365, 0.511, 0.7604], ["Ta", 0.7397, 0.2579, 0.0464], ["Ta", 0.0484, 0.6372, 0.7218], ["La", 0.932, 0.0156, 0.0381], ["Ta", 0.2443, 0.3787, 0.7561], ["O", 0.8777, 0.2444, 0.1502], ["O", 0.2115, 0.9476, 0.6308], ["O", 0.9028, 0.7327, 0.7557], ["O", 0.4996, 0.176, 0.0036], ["O", 0.2134, 0.0175, 0.2829], ["O", 0.2419, 0.5186, 0.222], ["O", 0.822, 0.4716, 0.3855], ["O", 0.3721, 0.2828, 0.8417], ["O", 0.4118, 0.7206, 0.8227], ["O", 0.0927, 0.4753, 0.7398], ["Ta", 0.2591, 0.9227, 0.1543], ["La", 0.7117, 0.1911, 0.714], ["O", 0.3021, 0.0899, 0.0768], ["O", 0.8129, 0.1747, 0.9223], ["Ta", 0.6824, 0.4123, 0.4243], ["O", 0.9196, 0.0411, 0.249], ["O", 0.4986, 0.8478, 0.6262], ["O", 0.823, 0.6519, 0.0458], ["O", 0.6533, 0.5594, 0.5451], ["O", 0.2259, 0.7806, 0.2274], ["O", 0.54, 0.0915, 0.6526], ["O", 0.0989, 0.7035, 0.8704], ["O", 0.0538, 0.4956, 0.0462], ["O", 0.3471, 0.8648, 0.4457], ["O", 0.8202, 0.4065, 0.0214], ["O", 0.6077, 0.3553, 0.1035], ["O", 0.3311, 0.8023, 0.0206], ["O", 0.2757, 0.5645, 0.9827], ["O", 0.2005, 0.0892, 0.846], ["O", 0.4071, 0.9831, 0.8657], ["O", 0.7786, 0.0542, 0.4244], ["La", 0.0713, 0.1022, 0.676], ["Ta", 0.745, 0.7868, 0.0936], ["O", 0.5933, 0.7283, 0.007], ["O", 0.6947, 0.1308, 0.159], ["O", 0.9783, 0.9582, 0.8182], ["La", 0.6994, 0.5464, 0.9178], ["O", 0.3812, 0.5943, 0.4129], ["La", 0.1606, 0.6423, 0.4009], ["La", 0.1997, 0.2509, 0.3822], ["Ta", 0.4953, 0.3485, 0.9715], ["La", 0.9605, 0.4318, 0.2321], ["O", 0.9277, 0.2487, 0.7119], ["O", 0.4937, 0.5104, 0.9245], ["O", 0.9396, 0.5985, 0.5772], ["O", 0.4301, 0.9387, 0.1916], ["La", 0.9549, 0.3866, 0.5539], ["O", 0.5506, 0.9912, 0.4004], ["O", 0.3871, 0.3339, 0.3282], ["Ta", 0.8197, 0.1569, 0.3092], ["Ta", 0.2045, 0.423, 0.0757], ["O", 0.0862, 0.8426, 0.4202]]}, "run_times": ["r²SCAN and HSE06 on the channel's crystal in our DFT code (8 atoms): 64 s on 16 vCPUs (AMD EPYC).", "melt, quench and vibrations of the glass with PET-MAD, 6 runs (96 atoms): 707 to 2,110 s each on 4 vCPUs (AMD EPYC, Intel Xeon).", "r²SCAN relaxation of the glass in our DFT code, 6 runs (96 atoms): 249 to 568 s each on 16 vCPUs (AMD EPYC).", "levels of the glass in our DFT code, once with HSE06 and twice with dielectric-dependent PBE0, 6 runs (96 atoms): 239 to 573 s each on 16 vCPUs (AMD EPYC, Intel Xeon).", "melt and quench of the insulator on the channel with PET-MAD, 10 runs (244 atoms): 718 to 1,543 s each on 16 vCPUs (AMD EPYC, Intel Xeon).", "r²SCAN relaxation of the stack in our DFT code, 10 runs (244 atoms): 389 to 604 s each on 16 vCPUs (AMD EPYC, Intel Xeon)."]}